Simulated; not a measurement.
{"formula": "Zr2Sb2S7", "space_group": "Imm2", "property": "phonon spectrum", "method": {"name": "harmonic phonons by finite displacements in r²SCAN+rVV10", "program": "Our DFT code for the forces and phonopy 4.13 for the interpolation, with our own scripts for the force constants and sums", "known_error": "In our tests of r²SCAN, 11 of 136 crystals with a measured structure had an imaginary mode, and in 7 crystals whose lowest mode was at 20i to 73i cm⁻¹, VASP's lay within 9 cm⁻¹ of it."}, "notes": ["The force constants are from frozen waves at 5 distinct wavevectors, on a superlattice that is at least 7 Å across.", "The LO–TO splitting is from Born charges and ε∞ found by perturbation theory in our DFT code with r²SCAN.", "The optical frequencies at Γ are without the shift of the longitudinal modes.", "The zone's boundary is listed only where a wave doubles the cell.", "The dispersion's lines are in the reciprocal axes of the conventional cell, and run from Γ up to the wave that doubles the primitive cell. A point with * is interpolated, which is least sure for the lowest branches, and can make a real mode imaginary. At ζ = 0 the longitudinal modes have their shift for that direction. On a superlattice under 10 Å across, a low mode with * can be off by half or more, as one was in our test of HfVGe.", "A negative frequency is an imaginary one.", "Wavevectors q are in the reciprocal axes of the conventional cell. After ≡ comes the shortest equivalent one.", "The values leave out spin–orbit coupling.", "The remaining notes are on the crystal's structure and ground state.", "Without spin–orbit coupling, a narrow gap in r²SCAN+rVV10 of a compound of Sb, Te, Hg or Tl can be too wide as well as too narrow."], "caution": "Some of these results are doubtful; see the notes after them.", "values": {"has_imaginary_modes": true, "most_imaginary_frequency_cm-1": -60, "most_imaginary_at": "Γ", "highest_frequency_cm-1": 389, "optical_frequencies_at_gamma_cm-1": [-60, 59, 69, 73, 93, 105, 107, 127, 149, 156, 175, 195, 203, 203, 230, 235, 250, 258, 272, 275, 299, 299, 305, 307, 310, 316, 341, 346, 363, 380], "highest_longitudinal_frequency_at_gamma_cm-1": 389, "frequencies_at_zone_boundary_cm-1": {"q = (0, 0, 1) ≡ (0, 1, 0)": [-51, 17, 46, 51, 63, 63, 78, 79, 101, 108, 114, 148, 152, 181, 199, 204, 205, 230, 252, 252, 260, 266, 280, 289, 297, 298, 308, 311, 335, 342, 356, 365, 386], "q = (1/2, 0, 1/2)": [-26, 63, 76, 93, 94, 97, 112, 132, 140, 148, 159, 162, 181, 192, 207, 217, 225, 232, 244, 246, 258, 266, 270, 282, 283, 298, 312, 314, 320, 325, 346, 357, 372], "q = (1/2, 1/2, 0)": [-23, 61, 80, 91, 98, 104, 108, 130, 140, 150, 156, 178, 179, 192, 207, 212, 216, 232, 244, 251, 260, 262, 272, 281, 286, 297, 307, 321, 322, 328, 338, 359, 372], "q = (0, 1/2, 1/2)": [19, 35, 40, 58, 60, 67, 76, 89, 98, 108, 122, 151, 152, 192, 197, 202, 204, 236, 241, 252, 252, 276, 281, 297, 298, 304, 308, 310, 332, 340, 351, 364, 384]}, "dispersion_cm-1": {"(ζ, 0, 0)": {"ζ = 0": [-60, 0, 0, 0, 59, 69, 73, 95, 105, 109, 127, 149, 156, 175, 199, 203, 230, 235, 238, 250, 258, 272, 275, 299, 305, 307, 309, 316, 331, 341, 346, 363, 380], "ζ = 1/2*": [-19, 62, 76, 94, 94, 98, 112, 131, 141, 148, 162, 162, 181, 194, 204, 217, 227, 231, 244, 245, 258, 267, 270, 281, 283, 299, 312, 315, 321, 325, 347, 357, 372], "ζ = 1": [-51, 17, 46, 51, 63, 63, 78, 79, 101, 108, 114, 148, 152, 181, 199, 204, 205, 230, 252, 252, 260, 266, 280, 289, 297, 298, 308, 311, 335, 342, 356, 365, 386]}, "(0, ζ, 0)": {"ζ = 0": [0, 0, 0, 59, 69, 73, 93, 94, 105, 107, 128, 149, 156, 186, 195, 203, 210, 230, 242, 250, 258, 272, 280, 299, 299, 306, 307, 310, 341, 345, 353, 363, 380], "ζ = 1/2*": [18, 37, 43, 59, 62, 69, 72, 89, 104, 107, 116, 151, 152, 190, 197, 204, 205, 230, 245, 252, 256, 270, 282, 297, 298, 301, 308, 310, 336, 345, 354, 362, 383], "ζ = 1": [-51, 17, 46, 51, 63, 63, 78, 79, 101, 108, 114, 148, 152, 181, 199, 204, 205, 230, 252, 252, 260, 266, 280, 289, 297, 298, 308, 311, 335, 342, 356, 365, 386]}, "(0, 0, ζ)": {"ζ = 0": [-60, 0, 0, 0, 59, 69, 84, 93, 107, 109, 127, 150, 156, 175, 195, 203, 203, 231, 235, 250, 262, 275, 288, 299, 299, 305, 307, 310, 316, 346, 346, 363, 389], "ζ = 1/2*": [-54, 24, 26, 33, 60, 66, 82, 88, 108, 113, 114, 151, 152, 183, 197, 204, 206, 231, 241, 251, 262, 271, 285, 293, 298, 299, 308, 310, 328, 344, 349, 366, 386], "ζ = 1": [-51, 17, 46, 51, 63, 63, 78, 79, 101, 108, 114, 148, 152, 181, 199, 204, 205, 230, 252, 252, 260, 266, 280, 289, 297, 298, 308, 311, 335, 342, 356, 365, 386]}}, "density_of_states": {"bin_width_cm-1": 20, "percent_of_modes": [1, 2, 4, 6, 5, 6, 4, 5, 4, 4, 8, 4, 9, 7, 6, 7, 7, 5, 3, 1], "percent_imaginary": 2.7}, "mean_frequency_cm-1": null, "zero_point_energy_meV_per_atom": null, "vibrational_entropy_J_per_K_mol_atoms": null, "isochoric_heat_capacity_J_per_K_mol_atoms": null}, "structure": {"cell": {"a": 3.691, "b": 13.596, "c": 11.234}, "sites": [["Zr", "2a", 0, 0, 0], ["Zr", "2b", 0, 0.5, 0.2041], ["Sb", "4d", 0, 0.216, 0.4916], ["S", "2a", 0, 0, 0.5397], ["S", "4d", 0, 0.1119, 0.8238], ["S", "4d", 0, 0.3076, 0.1375], ["S", "4d", 0, 0.3884, 0.586]], "relaxed_in": "r²SCAN+rVV10", "starting_structure": "a calculated one from the Alexandria database"}, "ground_state": {"method": "r²SCAN+rVV10", "program": "our DFT code", "energy_above_hull_meV_per_atom": 88, "magnetic_order": "none"}, "notes_on_the_results": {"notes": ["There are imaginary modes at 4 of the 5 wavevectors that were calculated. The lowest calculated mode is 60i cm⁻¹ at Γ. It has 46% of its kinetic energy on Sb, 41% on S and 13% on Zr, and moves the atoms mostly along b. S moves furthest. So the crystal would distort at 0 K, unless zero-point motion prevents it. Heat can make such a structure stable, which harmonic phonons can't show.", "The sums over the modes don't count as values, since they need every mode to be real. With every imaginary mode, which is 2.7% of all, taken as a real one of the same size, the sums over the zone give a mean frequency of 209 cm⁻¹, a zero-point energy of 38.8 meV per atom, and at 298 K an entropy of 30.4 and a heat capacity of 22.6 J/(K·mol of atoms).", "The remaining notes are on the crystal's structure and ground state.", "The crystal's relaxation moved far from the starting structure."]}, "run_times": {"this_property": ["Our DFT code, r²SCAN+rVV10 single point (11 atoms, 96 k-points): 23 s on 4 vCPUs (Intel Xeon).", "Our DFT code, r²SCAN+rVV10 single point, 90 runs: from 5 s (11 atoms, 96 k-points) to 36 s (22 atoms, 48 k-points) on 16 vCPUs, summing to 25 min.", "Our DFT code, r²SCAN DFPT permittivity and Born charges with their ground state (11 atoms, 81 k-points, further k-points of its own for the field's response): 72 s on 16 vCPUs (Intel Xeon).", "phonopy, phonon spectrum and thermal properties from given force constants (11 atoms): 6 s on 4 vCPUs (Intel Xeon).", "phonopy, phonon density of states from given force constants (11 atoms): 3 s on 4 vCPUs (Intel Xeon).", "phonopy, phonon dispersion from given force constants (11 atoms): 1 s on 4 vCPUs (Intel Xeon).", "Together these used 6.9 vCPU-hours."]}}